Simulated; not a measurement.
{"formula": "NaCo2F5", "space_group": "Cmcm", "property": "electric field gradients and quadrupole couplings", "method": {"name": "r²SCAN+U (U = 2.3 eV on Co)", "program": "dft", "known_error": "In our tests on 74 crystals, none a known magnet or with a U, 83 quadrupole couplings lay typically 10% from the measured ones, but small ones can be far off, and in four salts with nearly degenerate d orbitals Fe's Mössbauer splittings were mostly 1.6 to 3 times too large."}, "notes": ["The gradients are for atoms at rest. Vzz is the tensor's principal value of largest size. A coupling is the size of eQVzz/h, for the isotope's tabulated quadrupole moment Q (Stone, IAEA, INDC(NDS)-0833, 2021). A site's number counts its element's sites in the structure's order.", "The gradients are those of the magnetic state, whose order, uneven filling of the orbitals or slight distortion can give a site a gradient or an asymmetry that the structure's symmetry forbids. Where it makes a site's atoms differ, the largest is given. An NQR line leaves out the hyperfine field of that order, which would split it.", "The remaining notes are on the crystal's structure and ground state.", "In our tests on five chlorides and bromides, the gap in r²SCAN with a U was up to 1.5 eV too narrow. We have tested no fluoride, whose gap may be several eV too narrow.", "r²SCAN+U can choose the wrong magnetic order, or give one to a crystal that really has none."], "caution": "The crystal's structure or ground state is in some doubt; see the notes after the results.", "structure": {"cell": {"a": 3.871, "b": 10.695, "c": 9.899}, "sites": [["Na", "4c", 0, 0.0893, 0.25], ["Co", "8f", 0, 0.3622, 0.0589], ["F", "4c", 0, 0.2972, 0.25], ["F", "8f", 0, 0.1701, 0.5086], ["F", "8f", 0, 0.4595, 0.6206]], "relaxed_in": "r²SCAN+U (U = 2.3 eV on Co)", "starting_structure": "a calculated one from the Alexandria database"}, "values": {"sites": {"Na": {"Vzz_1e21_V_per_m2": -0.86, "asymmetry": 0.05, "Vzz_axis": "along a", "isotope": "23Na", "quadrupole_coupling_size_MHz": 2.15, "highest_NQR_line_MHz": 1.08}, "Co": {"Vzz_1e21_V_per_m2": -7.76, "asymmetry": 0.65, "isotope": "59Co", "quadrupole_coupling_size_MHz": 78.8, "highest_NQR_line_MHz": 16.1}, "F1": {"Vzz_1e21_V_per_m2": 8.45, "asymmetry": 0.1}, "F2": {"Vzz_1e21_V_per_m2": -6.77, "asymmetry": 0.69}, "F3": {"Vzz_1e21_V_per_m2": 4.99, "asymmetry": 0.35}}}, "ground_state": {"method": "r²SCAN+U", "program": "dft", "energy_above_hull_meV_per_atom": 48, "magnetic_order": "antiferromagnetic"}, "notes_on_the_results": {"notes": ["The remaining notes are on the crystal's structure and ground state.", "The electrons with a U may settle in several states, and this is the lowest that a search found in this cell."]}, "run_times": {"this_property": ["r²SCAN+U single point with electric field gradients (32 atoms, 96 k-points, spin-polarised): 44 s on 16 vCPUs (AMD EPYC)."]}}